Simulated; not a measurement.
{"formula": "AlN", "space_group": "P4_2/mnm", "property": "band gap under pressure", "method": {"name": "r²SCAN, from cells of slightly less and more volume with the shape and atoms relaxed, at 0 K", "program": "dft", "known_error": "In our tests of r²SCAN on nine mostly stiff crystals without moments, the gap's dE/d ln V was on average 1.0 eV from the measured one and its dE/dP 7 meV per GPa, though a soft crystal's error per GPa can be many times that."}, "notes": ["The remaining notes are on the crystal's structure and ground state.", "The gap in r²SCAN is typically 20 to 30% too narrow, by our tests."], "caution": "The crystal's structure or ground state is in some doubt; see the notes after the results.", "values": {"gap_slope_with_pressure_meV_per_GPa": 34.9, "gap_slope_with_log_volume_eV": -6.87, "least_direct_gap_slope_with_log_volume_eV": -6.89, "hydrostatic_bulk_modulus_GPa": 197}, "measured": ["Measured on AlN (4-coordinated, P63mc): bulk modulus 194 GPa.", "Measured on AlN (P63mc): bulk modulus 211 GPa.", "Measured on AlN (wurtzite, P63mc): bulk modulus 208 GPa (powder, high-pressure XRD).", "Measured on AlN (wurtzite, P63mc): pressure slope of the gap 49 meV/GPa."], "structure": {"cell": {"a": 5.286, "c": 3.1}, "sites": [["Al", "4f", 0.1768, 0.1768, 0], ["N", "4g", 0.1848, 0.8152, 0]], "relaxed_in": "r²SCAN", "starting_structure": "a calculated one from the Open Quantum Materials Database"}, "ground_state": {"method": "r²SCAN", "program": "dft", "energy_above_hull_meV_per_atom": 33, "band_gap_eV": 4.48, "magnetic_order": "none"}, "notes_on_the_results": {"notes": ["With 2% less and more volume (steps of 0.02 in ln V), and the shape and atoms relaxed, the pressure changes by +4.08 and −3.79 GPa, which is a bulk modulus of 197 GPa. Each 1% of volume changes a by 0.38% and c by 0.24%.", "The r²SCAN gap changes by +137 meV when squeezed and by −138 meV when stretched, so dE/d ln V is −6.87 eV and dE/dP is 34.9 meV per GPa.", "The gap stays direct, so the least direct gap has nearly the same slope.", "The remaining notes are on the crystal's structure and ground state.", "The crystal lies 33 meV per atom above another structure of this formula, a measured one (COD 9008860) in space group P6_3mc."]}, "run_times": {"this_property": ["r²SCAN relaxation in a fixed cell, 5 runs (8 atoms, 400 k-points): from 7 s (1 step) to 13 s (4 steps) on 4 vCPUs (AMD EPYC), summing to 52 s.", "r²SCAN single point with band energies, 3 runs (8 atoms, 90 k-points): from 6 s (bands at 47 k-points) to 6 s (bands at 34 k-points) on 4 vCPUs (AMD EPYC), summing to 18 s.", "Together these used 4.7 vCPU-minutes."]}}